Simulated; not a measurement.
{"formula": "KZnF3", "space_group": "Pm-3m", "property": "the elastic constants, and the bulk, shear and Young's moduli", "method": {"name": "small strains, starting from the crystal as relaxed in r²SCAN", "program": "VASP 6.6.1", "run_in": "r²SCAN", "as_run": ["VASP strained the relaxed crystal, in r²SCAN."], "in_general": "The cell is strained slightly along each independent direction, its atoms are relaxed, and the elastic constants are read from the stresses, in the ground state's own method and magnetic order. The moduli are Hill's means for a dense polycrystal at 0 K. They say how a perfect crystal gives at first, and nothing of when it yields or breaks. Our DFT code, VASP or ABINIT gives the forces and stresses, and our own scripts fit the constants to them. Outside our DFT code they also relax the atoms, and they correct VASP's stress for its cutoff."}, "notes": ["VASP strained the relaxed crystal, in r²SCAN."], "structure": {"cell": {"a": 4.049}, "sites": [["K", "1a", 0, 0, 0], ["Zn", "1b", 0.5, 0.5, 0.5], ["F", "3c", 0, 0.5, 0.5]], "relaxed_in": "r²SCAN", "starting_structure": "a measured one from the Crystallography Open Database"}, "values": {"bulk_modulus_in_GPa": 85, "shear_modulus_in_GPa": 41, "Young's_modulus_in_GPa": 106}, "notes_on_the_results": {"notes": ["Elastic constants in GPa (atoms relaxed under strains of about 1%): C₁₁ = 148, C₁₂ = 52.9, C₄₄ = 37.1.", "A polycrystal, by Hill's mean: bulk modulus 84.5 GPa, shear modulus 41.0 GPa, Young's modulus 106 GPa, Poisson's ratio 0.29."]}, "run_times": {"this_calculation": ["The learned potential PET-OMat, finite-difference Hessian to precondition DFT's relaxation, 2 runs (5 atoms): 1 s each on 4 vCPUs (AMD EPYC).", "VASP, r²SCAN relaxation in a fixed cell for the elastic constants, 2 runs (5 atoms, 256 k-points, 1 step): 1.7 min each on 4 vCPUs (AMD EPYC).", "Together these used 14 vCPU-minutes."]}}